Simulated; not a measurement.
{"material": "amorphous SiO₂/largely crystalline HfO₂ with an oxide layer of 50% Dy and 50% W", "family": "dipole layers between amorphous silica and largely crystalline hafnia", "design": {"dopant": "Dy", "codopant": "W", "share": 50}, "added_cations_1e14_per_cm2": {"Dy": 3.63, "W": 3.63}, "method": "Learned potentials made this structure. NEP89 quenched the two films, and PET-MAD relaxed them, and then, with every mass set to 25 u, melted the middle of the stack at 5000 K, held it at 3200 K for 4.5 ps, cooled it to 1400 K in 9 ps and then to 100 K, and relaxed it. r²SCAN in our DFT code at 500 eV (PAW, Γ point, dipole correction) then relaxed it for up to 12 steps, towards 0.12 eV/Å. Atoms tagged 0 stayed where the potentials put them, and those tagged 2 moved as one body. The undoped stacks' and crystalline oxides' values were calculated beforehand in our DFT code, with the same PAW files. A threshold shift is the vacuum step of a blank, which is the same stack with a layer of HfO₂, less this stack's. The learned potential is poor for open 4f shells, so it melted Y in place of Dy, and only the DFT relaxation tells the two apart. There Dy is trivalent, with its 4f electrons held in the core, so their levels are left out of the gap.", "check_against_measurements": "This method missed its check: for six elements, differences between mean shifts were 0.32 V off, where 0.25 was allowed and predicting no change gives 0.44. That supports a large change's direction, and not its size. The other quantities are unchecked. Measured with Dy alone, in other stacks: about −0.25 V from a 1 nm cap, of which an unknown share reached the interface (Van Elshocht et al., Journal of Vacuum Science and Technology B 27, 209, 2009). No measured shift was compared for W.", "limits": "There is no silicon channel, gate metal or fixed charge, and the layer was put at the interface by hand. The potentials have no explicit long-range electrostatics. PET-MAD's energies favour large dipoles more than r²SCAN's do, so it probably exaggerates differences between layers. The slab's free faces can set its gap. The melt's height is fixed by an assumed volume for each oxide, which the added thickness mostly repeats.", "note": "This is one small glass. Its step scatters from glass to glass by 0.6 to 1.2 V, depending on the layer, so only the mean of many is a prediction. A state's shares are as our DFT code divides it among the atoms, and another division would give other shares.", "caution": "Some of these results are doubtful; see the notes after them.", "zero_of_the_shifts": "The blank only adds HfO₂ to HfO₂, which should shift nothing, yet its vacuum step lies 0.26 ± 0.05 V from that of the stack with no layer, for an unknown cause. So the zero of these shifts is unsure by about that much, and those from the blank were mostly more negative than the measured ones.", "threshold_shift_of_all_cells_V": {"mean": -0.297, "standard_error": 0.073, "cells": 128, "mean_from_the_stack_with_no_layer": -0.032}, "r2SCAN": {"vacuum_step_hafnia_less_silica_eV": -2.038, "slab_gap_eV": 3.008, "highest_filled_state_shares": {"O": 0.95, "Si": 0.03, "Hf": 0.0, "W": 0.0, "Dy": 0.02}, "lowest_empty_state_shares": {"O": 0.37, "Si": 0.0, "Hf": 0.02, "W": 0.58, "Dy": 0.03}, "threshold_shift_V": 0.468, "largest_force_left_eV_per_angstrom": 0.094, "dopants": {"Dy": {"effective_coordination_number": 5.64, "oxygen_bond_angstrom": 2.262, "share_of_its_oxygens_on_Si": 0.05, "share_of_its_oxygens_on_Hf": 0.57}, "W": {"effective_coordination_number": 4.6, "oxygen_bond_angstrom": 1.855, "share_of_its_oxygens_on_Si": 0.0, "share_of_its_oxygens_on_Hf": 0.6}}, "Si_O_Si_bridges": 47, "oxygens_on_one_Si": 2, "O_O_bonds": 0}, "structure_from_the_learned_potentials": {"cell_angstrom": [10.5, 10.5, 30.0], "elements": "O Si Si O O Si Si O O Si O O O O O O Si Si O O O O O Si O O O O O Si O O Si Si Si O O O O O Si O Si O O Si O Si O O O O O O Si Si Si O Si O Si O O O O O Si Si Si O O O O O O O Hf O O Hf Hf O Hf O Hf O O Hf O O O Hf O O Hf O Hf O O Hf O O O O Hf O O O Hf Hf O O O Hf O Hf O Hf O O O Hf O Hf O Hf O O O Hf O O Hf O O Hf O Hf O O O Hf O O O W W O O O O O Dy O O O W O O O O Dy Dy O O Dy O W O O", "tags": "01110110100100100000110011110000010110001101001101000110001101001101100012212112121121211212222111121122221221122221211121122112121112212211212211111111111111111111111111", "positions_angstrom": [[3.617, 1.126, 7.37], [0.245, 0.736, 11.546], [7.819, 0.711, 11.782], [7.937, 0.871, 10.17], [2.63, 7.328, 5.543], [7.005, 5.687, 11.572], [3.096, 1.459, 11.462], [6.095, 4.151, 5.78], [7.141, 6.95, 12.595], [1.507, 3.139, 6.166], [9.418, 0.23, 5.997], [1.992, 8.444, 9.878], [2.141, 4.634, 5.927], [0.182, 6.115, 5.989], [6.06, 2.889, 10.144], [10.441, 2.784, 5.834], [6.279, 2.517, 5.97], [1.749, 6.162, 6.319], [7.219, 9.412, 6.849], [8.988, 1.961, 7.92], [3.614, 10.47, 11.744], [9.347, 0.985, 12.4], [2.459, 2.173, 5.269], [8.832, 9.543, 6.95], [6.338, 4.363, 12.268], [4.716, 8.222, 11.193], [8.511, 8.001, 10.671], [2.341, 8.119, 12.36], [9.32, 8.074, 6.554], [2.61, 7.685, 8.639], [4.846, 8.746, 6.31], [6.202, 2.205, 7.569], [6.778, 5.261, 6.771], [8.063, 8.278, 12.25], [9.443, 6.507, 6.925], [10.482, 1.247, 10.024], [6.758, 1.778, 12.371], [1.699, 2.822, 7.761], [9.465, 6.393, 8.557], [7.808, 2.2, 5.519], [1.173, 8.235, 11.243], [5.982, 6.119, 10.399], [3.26, 8.761, 6.086], [0.263, 6.913, 10.952], [5.09, 1.649, 5.254], [9.194, 1.832, 6.295], [2.904, 1.651, 9.87], [3.763, 8.947, 12.274], [9.324, 9.931, 8.448], [8.476, 5.428, 10.866], [3.969, 6.852, 8.952], [2.619, 8.9, 7.564], [6.53, 4.688, 8.27], [0.415, 9.63, 11.528], [5.798, 2.916, 11.731], [3.077, 2.262, 8.397], [6.088, 8.315, 7.216], [6.265, 6.781, 6.726], [9.325, 6.664, 10.182], [1.569, 1.525, 12.1], [3.602, 1.123, 5.739], [4.213, 2.544, 12.012], [8.343, 5.433, 6.426], [1.749, 6.509, 7.927], [7.282, 9.734, 12.179], [9.154, 8.488, 13.393], [5.746, 3.326, 8.648], [9.177, 0.898, 9.129], [5.18, 7.401, 9.891], [5.972, 8.356, 8.849], [3.092, 10.142, 5.236], [4.138, 3.494, 8.497], [2.546, 0.546, 15.34], [0.277, 7.881, 22.74], [0.326, 9.633, 24.695], [6.678, 2.551, 21.088], [1.692, 9.631, 23.22], [4.094, 6.054, 20.755], [6.648, 4.25, 19.136], [6.94, 2.624, 23.239], [10.408, 7.844, 20.646], [5.529, 0.879, 22.75], [7.939, 2.539, 19.451], [3.743, 0.866, 19.164], [9.532, 4.375, 24.331], [3.82, 7.856, 19.082], [8.384, 9.628, 24.76], [10.499, 4.33, 20.672], [9.426, 6.014, 20.707], [8.052, 4.374, 22.952], [9.389, 2.604, 20.961], [6.94, 6.125, 23.238], [3.127, 9.629, 24.754], [8.386, 6.128, 24.76], [1.691, 2.63, 23.217], [4.005, 4.284, 18.79], [5.276, 7.813, 20.603], [1.25, 0.899, 18.909], [1.422, 6.09, 21.074], [6.944, 9.626, 23.234], [1.463, 2.545, 21.032], [6.669, 9.625, 21.035], [5.57, 2.624, 24.711], [5.525, 4.374, 22.752], [1.69, 6.131, 23.22], [2.806, 7.881, 22.936], [1.326, 7.889, 19.238], [8.055, 7.876, 22.947], [9.53, 7.877, 24.33], [5.309, 4.437, 20.668], [1.973, 6.018, 17.306], [5.526, 7.87, 22.752], [8.385, 2.624, 24.764], [9.532, 0.878, 24.329], [5.571, 6.123, 24.711], [3.514, 9.155, 15.562], [0.275, 4.38, 22.739], [5.207, 0.864, 20.651], [4.172, 9.58, 20.897], [6.609, 6.159, 17.118], [0.328, 2.63, 24.696], [2.72, 2.626, 19.405], [6.458, 0.899, 19.001], [4.274, 4.378, 24.332], [5.57, 9.627, 24.701], [2.557, 6.216, 19.339], [9.057, 0.87, 19.114], [2.809, 0.879, 22.934], [9.408, 9.665, 20.954], [4.274, 7.877, 24.332], [4.162, 2.698, 20.846], [9.037, 8.04, 19.134], [0.003, 0.858, 20.633], [2.805, 4.383, 22.936], [0.326, 6.128, 24.697], [7.945, 9.662, 19.416], [0.28, 0.884, 22.738], [4.275, 0.877, 24.331], [1.44, 9.74, 21.062], [6.61, 6.175, 21.027], [8.057, 0.877, 22.944], [2.683, 9.548, 19.459], [3.128, 2.63, 24.747], [3.128, 6.131, 24.752], [0.373, 5.512, 15.171], [6.193, 8.012, 16.872], [0.712, 6.911, 16.192], [7.557, 9.78, 17.294], [6.448, 8.088, 18.854], [10.422, 0.842, 16.227], [1.403, 4.323, 19.176], [7.169, 0.803, 15.232], [8.152, 6.076, 18.89], [10.126, 8.359, 16.213], [2.041, 7.85, 15.304], [5.172, 9.846, 16.726], [6.44, 0.96, 16.82], [9.303, 3.976, 18.846], [9.914, 6.101, 17.469], [2.036, 2.59, 17.188], [7.112, 8.188, 15.393], [5.601, 4.096, 17.29], [8.823, 9.645, 15.144], [4.309, 9.03, 13.78], [4.985, 2.012, 16.596], [0.32, 4.189, 17.238], [7.402, 2.529, 17.303], [1.568, 0.839, 16.832], [4.563, 7.505, 16.311], [2.313, 9.682, 17.369]]}, "structure_after_r2SCAN": {"cell_angstrom": [10.5, 10.5, 30.0], "elements": "O Si Si O O Si Si O O Si O O O O O O Si Si O O O O O Si O O O O O Si O O Si Si Si O O O O O Si O Si O O Si O Si O O O O O O Si Si Si O Si O Si O O O O O Si Si Si O O O O O O O Hf O O Hf Hf O Hf O Hf O O Hf O O O Hf O O Hf O Hf O O Hf O O O O Hf O O O Hf Hf O O O Hf O Hf O Hf O O O Hf O Hf O Hf O O O Hf O O Hf O O Hf O Hf O O O Hf O O O W W O O O O O Dy O O O W O O O O Dy Dy O O Dy O W O O", "tags": "01110110100100100000110011110000010110001101001101000110001101001101100012212112121121211212222111121122221221122221211121122112121112212211212211111111111111111111111111", "positions_angstrom": [[3.617, 1.126, 7.37], [0.269, 0.742, 11.514], [7.872, 0.697, 11.796], [7.957, 0.86, 10.181], [2.63, 7.328, 5.543], [6.993, 5.669, 11.555], [3.141, 1.401, 11.471], [6.095, 4.151, 5.78], [7.116, 6.951, 12.554], [1.507, 3.139, 6.166], [9.418, 0.23, 5.997], [1.996, 8.428, 9.889], [2.141, 4.634, 5.927], [0.182, 6.115, 5.989], [6.08, 2.881, 10.14], [10.441, 2.784, 5.834], [6.279, 2.517, 5.97], [1.749, 6.162, 6.319], [7.219, 9.412, 6.849], [8.988, 1.961, 7.92], [3.648, 10.435, 11.921], [9.391, 1.014, 12.372], [2.459, 2.173, 5.269], [8.832, 9.543, 6.95], [6.339, 4.345, 12.27], [4.69, 8.22, 11.153], [8.501, 7.976, 10.62], [2.317, 8.106, 12.386], [9.32, 8.074, 6.554], [2.61, 7.685, 8.639], [4.846, 8.746, 6.31], [6.202, 2.205, 7.569], [6.778, 5.261, 6.771], [8.081, 8.244, 12.197], [9.443, 6.507, 6.925], [10.511, 1.246, 9.992], [6.793, 1.759, 12.381], [1.699, 2.822, 7.761], [9.465, 6.393, 8.557], [7.808, 2.2, 5.519], [1.164, 8.226, 11.246], [5.963, 6.096, 10.39], [3.26, 8.761, 6.086], [0.258, 6.898, 10.952], [5.09, 1.649, 5.254], [9.194, 1.832, 6.295], [2.986, 1.583, 9.868], [3.78, 8.864, 12.312], [9.324, 9.931, 8.448], [8.471, 5.412, 10.867], [3.969, 6.852, 8.952], [2.619, 8.9, 7.564], [6.53, 4.688, 8.27], [0.417, 9.631, 11.505], [5.824, 2.884, 11.724], [3.077, 2.262, 8.397], [6.088, 8.315, 7.216], [6.265, 6.781, 6.726], [9.33, 6.639, 10.172], [1.605, 1.504, 12.071], [3.602, 1.123, 5.739], [4.249, 2.5, 12.018], [8.343, 5.433, 6.426], [1.749, 6.509, 7.927], [7.356, 9.711, 12.185], [9.244, 8.302, 13.288], [5.746, 3.326, 8.648], [9.186, 0.898, 9.126], [5.182, 7.392, 9.876], [5.972, 8.356, 8.849], [3.092, 10.142, 5.236], [4.138, 3.494, 8.497], [2.788, -0.364, 15.39], [0.671, 6.896, 22.778], [0.72, 8.647, 24.733], [7.068, 1.581, 21.125], [2.086, 8.646, 23.258], [4.488, 5.082, 20.786], [7.028, 3.298, 19.167], [7.335, 1.639, 23.277], [10.812, 6.887, 20.684], [5.924, -0.106, 22.788], [8.324, 1.59, 19.491], [4.115, -0.107, 19.222], [9.926, 3.39, 24.369], [4.219, 6.873, 19.091], [8.779, 8.643, 24.798], [10.89, 3.369, 20.711], [9.825, 5.056, 20.756], [8.446, 3.389, 22.99], [9.776, 1.65, 20.996], [7.335, 5.14, 23.276], [3.522, 8.644, 24.792], [8.78, 5.143, 24.798], [2.086, 1.645, 23.255], [4.391, 3.318, 18.834], [5.666, 6.836, 20.631], [1.623, -0.121, 18.977], [1.823, 5.111, 21.107], [7.338, 8.641, 23.272], [1.852, 1.565, 21.074], [7.052, 8.655, 21.087], [5.965, 1.639, 24.749], [5.919, 3.388, 22.79], [2.085, 5.146, 23.258], [3.201, 6.896, 22.974], [1.72, 6.908, 19.261], [8.449, 6.891, 22.985], [9.925, 6.892, 24.368], [5.701, 3.466, 20.702], [2.382, 5.035, 17.338], [5.92, 6.885, 22.79], [8.779, 1.639, 24.802], [9.927, -0.108, 24.367], [5.966, 5.137, 24.749], [3.869, 8.263, 15.589], [0.669, 3.394, 22.777], [5.581, -0.114, 20.698], [4.551, 8.591, 20.925], [6.973, 5.24, 17.204], [0.722, 1.645, 24.734], [3.109, 1.658, 19.458], [6.821, -0.063, 19.049], [4.668, 3.393, 24.37], [5.964, 8.641, 24.739], [2.954, 5.232, 19.362], [9.425, -0.093, 19.176], [3.203, -0.107, 22.972], [9.782, 8.698, 21.016], [4.668, 6.892, 24.37], [4.548, 1.732, 20.888], [9.438, 7.091, 19.185], [0.376, -0.117, 20.683], [3.199, 3.398, 22.974], [0.721, 5.143, 24.735], [8.326, 8.692, 19.474], [0.674, -0.101, 22.776], [4.669, -0.108, 24.369], [1.818, 8.735, 21.101], [7.01, 5.202, 21.054], [8.452, -0.108, 22.982], [3.066, 8.561, 19.491], [3.522, 1.644, 24.785], [3.522, 5.146, 24.79], [0.739, 4.568, 15.215], [6.596, 7.084, 16.894], [1.124, 5.963, 16.216], [7.91, 8.834, 17.351], [6.838, 7.146, 18.905], [10.708, -0.107, 16.359], [1.786, 3.349, 19.217], [7.468, -0.108, 15.317], [8.548, 5.123, 18.948], [10.539, 7.396, 16.14], [2.488, 6.856, 15.337], [5.527, 8.903, 16.805], [6.74, 0.03, 16.909], [9.681, 3.04, 18.878], [10.36, 5.206, 17.56], [2.369, 1.614, 17.274], [7.615, 7.19, 15.483], [5.975, 3.179, 17.311], [9.186, 8.826, 15.313], [4.44, 8.632, 13.766], [5.31, 1.097, 16.678], [0.708, 3.275, 17.267], [7.746, 1.582, 17.368], [1.882, -0.121, 16.91], [5.022, 6.617, 16.157], [2.692, 8.727, 17.394]]}, "notes_on_the_results": {"known_limit": "Where our DFT code holds a lanthanide's 4f shell in the core, it uses pslibrary's PAW files with an added f projector. That projector was set by agreement with VASP, so a repeat in VASP isn't wholly independent. "}, "run_times": ["melt and quench of 2 cells with the learned potential PET-MAD, 64 runs (170 atoms): 2,054 to 5,430 s each on 4 vCPUs (AMD EPYC, Intel Xeon).", "r²SCAN relaxation in our DFT code, 128 runs (170 atoms): 115 to 960 s each on 16 vCPUs (AMD EPYC, Intel Xeon).", "HSE06 single point in our DFT code, 4 runs (170 atoms): 704 to 1,156 s each on 16 vCPUs (AMD EPYC, Intel Xeon)."]}